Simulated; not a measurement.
{"formula": "BeS", "space_group": "P6_3mc", "property": "Seebeck coefficient against doping and temperature", "of": {"carriers": "electrons"}, "method": {"name": "Boltzmann equation at a constant relaxation time, on HSE06's bands with spin–orbit coupling, as our own script fitted them to its levels and r²SCAN's", "program": "The DFT code and BoltzTraP2 26.3.1", "known_error": "In our only tests with gaps over 1 eV in r²SCAN, on three oxides and TiCoSb, whose gaps reach 2.2 eV, it fell short of all 14 measured coefficients, typically by a third."}, "notes": ["BoltzTraP2 interpolated the bands from 188 k-points that symmetry leaves distinct, and misses further points near the edges by about 1 meV.", "Each mass is that of one parabolic band with as many electrons and the same conductivity or Seebeck coefficient.", "The values without an axis are for grains of all orientations side by side.", "While one sign of carrier conducts, the coefficient depends on how the relaxation time changes with energy, and not on its length. The second set of values has scattering in proportion to the density of states, which in doped crystals missed measurements by more, nearly always falling short, and sometimes had the wrong sign.", "Doping only moves the Fermi level in the static crystal's bands, which is crude at 10²¹ per cm³. Phonon drag and polarons are left out, and whether the crystal can be so doped or so heated isn't calculated.", "The remaining notes are on the crystal's structure and ground state.", "The gap in r²SCAN is typically 20 to 30% too narrow, by our tests."], "structure": {"cell": {"a": 3.434, "c": 5.661}, "sites": [["Be", "2b", "1/3", "2/3", 0], ["S", "2b", "1/3", "2/3", 0.374]], "relaxed_in": "r²SCAN", "starting_structure": "a calculated one from the Alexandria database"}, "values": {"net_doping_per_cm3": [1e+18, 1e+19, 1e+20, 1e+21], "seebeck_coefficient_microvolt_per_K": {"300 K": [-440, -247, -88, -63], "600 K": [-536, -340, -162, -111], "900 K": [-618, -421, -242, -150]}, "seebeck_coefficient_with_scattering_by_density_of_states_microvolt_per_K": {"300 K": [-392, -203, -61, 25], "600 K": [-482, -286, -110, 17], "900 K": [-533, -336, -148, -10]}, "seebeck_coefficient_by_axis_microvolt_per_K": {"a": {"300 K": [-440, -247, -88, -74], "600 K": [-537, -341, -164, -129], "900 K": [-628, -432, -255, -171]}, "c": {"300 K": [-440, -247, -88, -49], "600 K": [-534, -338, -160, -84], "900 K": [-605, -408, -225, -114]}}, "conductivity_over_relaxation_time_1e18_per_ohm_m_s": {"300 K": [0.069, 0.69, 6.8, 63], "600 K": [0.068, 0.68, 6.7, 62], "900 K": [0.066, 0.66, 6.5, 60]}, "conductivity_over_relaxation_time_by_axis_1e18_per_ohm_m_s": {"a": {"300 K": [0.056, 0.56, 5.5, 53], "600 K": [0.055, 0.55, 5.5, 55], "900 K": [0.055, 0.55, 5.5, 56]}, "c": {"300 K": [0.095, 0.95, 9.3, 83], "600 K": [0.093, 0.93, 9.2, 75], "900 K": [0.088, 0.88, 8.6, 67]}}, "fermi_level_above_the_conduction_band_bottom_eV": {"300 K": [-0.07, 0.0, 0.11, 0.41], "600 K": [-0.19, -0.07, 0.09, 0.38], "900 K": [-0.34, -0.16, 0.05, 0.34]}, "conductivity_mass_in_electron_masses": {"300 K": [0.41, 0.41, 0.42, 0.44], "600 K": [0.41, 0.42, 0.42, 0.46], "900 K": [0.43, 0.43, 0.43, 0.47]}, "seebeck_mass_in_electron_masses": {"300 K": [0.66, 0.66, 0.67, 2.2], "600 K": [0.69, 0.7, 0.74, 2.0], "900 K": [0.87, 0.88, 0.98, 2.0]}, "highest_power_factor_over_relaxation_time_1e10_W_per_m_K2_s": {"300 K": 25, "600 K": 75, "900 K": 130}, "doping_at_that_power_factor_per_cm3": {"300 K": 1e+21, "600 K": 1e+21, "900 K": 1e+21}, "seebeck_coefficient_at_that_power_factor_microvolt_per_K": {"300 K": -63, "600 K": -111, "900 K": -150}, "with_a_coefficient_of_at_least_100_microvolt_per_K": {"highest_power_factor_over_relaxation_time_1e10_W_per_m_K2_s": {"300 K": 5.6}, "doping_at_that_power_factor_per_cm3": {"300 K": 5e+19}, "seebeck_coefficient_at_that_power_factor_microvolt_per_K": {"300 K": -130}}, "gap_of_these_bands_eV": 4.62}, "ground_state": {"method": "r²SCAN", "program": "dft", "energy_above_hull_meV_per_atom": 8, "magnetic_order": "none"}, "notes_on_the_results": {"notes": ["The bands are r²SCAN's, corrected by a fit to HSE06's own levels at 69 k-points. Near the edges the fit misses a point that is left out of it by about 1 meV, on average.", "The bands have a gap of 4.62 eV, against a gap of 4.06 eV in r²SCAN with spin–orbit coupling.", "Within 0.3 eV of their bottom, the conduction bands have minima at K (2 valleys). Valleys with a barrier of under 15 meV between them count as one.", "The highest power factor is sought among the dopings of 10¹⁷ to 10²¹ per cm³ that give the coefficient the carriers' own sign, and leave the Fermi level within 0.5 eV of the gap. At 300, 600 and 900 K it is still rising at one of those limits. At 300 K its coefficient is under 100 μV/K in size, so the carriers' own conduction of heat would leave a poor thermoelectric.", "The remaining notes are on the crystal's structure and ground state.", "The crystal lies 8 meV per atom above another structure of this formula, a measured one (COD 9008836) in space group F-43m."]}, "run_times": {"this_property": ["r²SCAN+SOC single point with band energies, 5 runs (4 atoms, 196 k-points): from 5 s (bands at 3 k-points) to 10 s (bands at 129 k-points) on 4 vCPUs (AMD EPYC), summing to 39 s.", "Gaussian-process model of a hybrid's correction to the bands, 3 runs: 1 s each on 4 vCPUs (Intel Xeon), summing to 3 s.", "HSE06+SOC single point with band energies, 2 runs (4 atoms, 144 k-points, light settings): 28 s (bands at 20 k-points) and 38 s (bands at 28 k-points) on 16 vCPUs (AMD EPYC).", "BoltzTraP2, band interpolation and Boltzmann transport (4 atoms, 14 bands, 188 irreducible k-points): 13 s on 4 vCPUs (Intel Xeon).", "BoltzTraP2, band interpolation and search for valleys (4 atoms, 14 bands, 188 irreducible k-points): 6 s on 4 vCPUs (Intel Xeon).", "Together these used 22 vCPU-minutes."]}}